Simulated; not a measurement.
{"formula": "KBr", "space_group": "Fm-3m", "property": "the optical frequencies, with the atoms that move in each", "method": {"name": "lattice dynamics at Γ, starting from the crystal as relaxed in r²SCAN-L", "program": "VASP 6.6.1", "run_in": "r²SCAN-L", "as_run": ["VASP calculated the vibrations at Γ from displacements in r²SCAN-L, for the relaxed crystal."], "in_general": "The harmonic frequencies at the zone centre of the primitive cell are calculated in the ground state's own method and magnetic order, for a metal or an insulator. They leave out the longitudinal shift, anharmonicity and the rest of the zone, so they can't show that a crystal is stable. Against 15 or more crystals' measurements, r²SCAN's and HSE06's highest frequency was typically 2 or 3% off, more if soft. Our DFT code gives the force constants, or VASP the forces on displaced atoms, from which our own scripts take them. The scripts impose the crystal's symmetry and the acoustic sum rule, and find the modes."}, "notes": ["VASP calculated the vibrations at Γ from displacements in r²SCAN-L, for the relaxed crystal."], "values": {"lowest_optical_vibration_at_Γ_in_cm⁻¹": 117, "highest_vibration_at_Γ_without_the_longitudinal_shift_in_cm⁻¹": 117}, "structure": {"cell": {"a": 6.564}, "sites": [["K", "4a", 0, 0, 0], ["Br", "4b", 0.5, 0.5, 0.5]], "relaxed_in": "r²SCAN-L", "starting_structure": "a measured one from the Crystallography Open Database"}, "notes_on_the_results": {"notes": ["Optical vibrations at Γ in cm⁻¹: 117 (×3). Its kinetic energy is 67% K and 33% Br. In a polar crystal these are the transverse frequencies.", "Each element's frequency in cm⁻¹, if one of its atoms moved in every primitive cell, all in step, with the other atoms held, as a root mean square over sites and directions: K 96 and Br 67. The root mean square of all the frequencies at Γ, with the three acoustic ones as zero, is 83 cm⁻¹."]}, "run_times": {"this_calculation": ["VASP, r²SCAN-L forces in one displaced cell for Γ phonons, 4 runs (2 atoms, 5×5×5 k-mesh): 29 to 44 s each on 16 vCPUs (AMD EPYC), summing to 2.6 min."]}}